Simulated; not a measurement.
{"formula": "Al2SbAs", "space_group": "P-4m2", "property": "second-order optical susceptibility", "method": {"name": "r²SCAN perturbation theory to third order, for the electrons at low frequency with the ions held, on the structure from r²SCAN+rVV10", "program": "The DFT code, with our own scripts for the figures over directions", "known_error": "In our tests on CdTe, ZnGeP₂, GaAs and ZnO, whose gaps in r²SCAN are under 1.5 eV, the largest entries were 1.2, 1.2, 1.35 and 3.2 times those measured with infrared light (ZnO's by Zu et al., arXiv:2304.14532), and a smaller entry was far rougher."}, "notes": ["The response has local fields but no excitons, and keeps r²SCAN's own gap, which is about 1.1 eV on its k-mesh, though a mesh can miss the band edges.", "d is half of χ⁽²⁾, in Voigt's notation with x, y and z along a, b and c. Symmetry, and Kleinman's at low frequency, gives the entries that aren't listed, and all change sign in the inverted crystal.", "A powder's d is Kurtz and Perry's root mean square over orientations, which ignores phase matching. The largest d is a size, without its sign.", "A direction in square brackets is a lattice vector's.", "The values leave out spin–orbit coupling.", "The remaining notes are on the crystal's structure and ground state.", "Without spin–orbit coupling, a narrow gap in r²SCAN+rVV10 of a compound of Sb, Te, Hg or Tl can be too wide as well as too narrow.", "With spin–orbit coupling a gap in r²SCAN+rVV10 is usually too narrow, so it needn't be nearer the real one than the gap without."], "values": {"powder_d_pm_per_V": 33.6, "largest_d_with_pump_and_harmonic_polarised_alike_pm_per_V": 45.9, "light_polarised_for_that_d": "along [201]", "d_pm_per_V": {"d31": 39.8}, "refractive_indices_for_light_polarised": {"across c": 3.048, "along c": 3.082}, "miller_ratio_pm_per_V": 0.058}, "structure": {"cell": {"a": 4.177, "c": 5.92}, "sites": [["Al", "2g", 0, 0.5, 0.2692], ["Sb", "1a", 0, 0, 0], ["As", "1c", 0.5, 0.5, 0.5]], "relaxed_in": "r²SCAN+rVV10", "starting_structure": "an ordered model of a disordered alloy, made by putting other elements into a structure from the Materials Project or the Crystallography Open Database and relaxing it with the learned potential PET-OMat"}, "ground_state": {"method": "r²SCAN+rVV10", "program": "dft", "energy_above_hull_meV_per_atom": 37, "magnetic_order": "none"}, "notes_on_the_results": {"notes": ["Miller's ratio is the powder's d over the cube of the mean linear susceptibility. The run bounds its own numerical error at 0.07 pm/V in an entry of d."]}, "run_times": {"this_property": ["r²SCAN DFPT Raman tensors and χ⁽²⁾ with their ground state (4 atoms, 144 k-points, 1,352-point k-mesh for the density and further k-points of its own for the field's response): 85 s on 16 vCPUs (AMD EPYC)."]}}